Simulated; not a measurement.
{"formula": "Al2P2Se6", "space_group": "R3", "property": "effective masses", "method": {"name": "r²SCAN+rVV10 without spin–orbit coupling or phonons, as the bare bands' conductivity masses, averaged over each edge's carriers at 300 K", "program": "The DFT code and BoltzTraP2 26.3.1", "known_error": "In our tests against HSE06 with spin–orbit coupling, r²SCAN's mean masses were 8% off for the electrons of 12 semiconductors and 13% off for the holes of nine, which were mostly too light."}, "notes": ["A carrier's mass is the harmonic mean over directions.", "The distance to the next band is the least at one k-point, among the states within 0.1 eV of the edge.", "Coordinates of k are in the reciprocal axes of the conventional cell."], "caution": "The crystal's structure or ground state is in some doubt; see the notes after the results.", "structure": {"cell": {"a": 6.424, "c": 19.122}, "sites": [["Al", "3a", 0, 0, 0], ["Al", "3a", 0, 0, 0.3334], ["P", "3a", 0, 0, 0.5826], ["P", "3a", 0, 0, 0.7029], ["Se", "9b", -0.0021, 0.6747, 0.7488], ["Se", "9b", 0.0492, 0.3335, 0.9237]], "relaxed_in": "r²SCAN+rVV10", "starting_structure": "a calculated one from the Open Quantum Materials Database"}, "values": {"electron_mass_mₑ": 0.37, "electron_masses_by_direction_mₑ": {"in the ab plane": 0.29, "along c": 0.81}, "electron_density_of_states_mass_mₑ": 0.39, "effective_density_of_conduction_states_at_300_K_per_cm3": 6.1e+18, "conduction_bottom_at": "Γ", "distance_to_the_next_conduction_band_eV": 1.13, "hole_mass_mₑ": 0.66, "hole_masses_by_direction_mₑ": {"in the ab plane": 0.45, "along c": 7.1}, "hole_density_of_states_mass_mₑ": 4.3, "effective_density_of_valence_states_at_300_K_per_cm3": 2.2e+20, "valence_top_at": "near k = (0.2, 0.01, 1.47)", "distance_to_the_next_valence_band_eV": 1.33}, "ground_state": {"method": "r²SCAN+rVV10", "program": "dft", "energy_above_hull_meV_per_atom": 86, "magnetic_order": "none"}, "notes_on_the_results": {"notes": ["The remaining notes are on the crystal's structure and ground state.", "At its size, the gap in r²SCAN+rVV10 is typically 20 to 40% too narrow, by our tests, and can be under half the real one."]}, "run_times": {"this_property": ["r²SCAN+rVV10 single point with band energies, 6 runs (10 atoms, 100 k-points): from 7 s (bands at 43 k-points) to 22 s (bands at 267 k-points) on 16 vCPUs (AMD EPYC), summing to 94 s.", "r²SCAN+rVV10 single point with band energies (10 atoms, 100 k-points, bands at 1 k-point): 10 s on 4 vCPUs (AMD EPYC).", "BoltzTraP2, band interpolation and Boltzmann transport (10 atoms, 4 bands, 821 irreducible k-points): 34 s on 4 vCPUs (AMD EPYC).", "Together these used 28 vCPU-minutes."]}}